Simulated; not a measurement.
{"subject": "a clean grain boundary", "material": "W (bcc)", "boundary": "Σ3 (111)[1-10] symmetric tilt boundary", "method": "Plane-wave PAW DFT in our DFT code, at 0 K, without vibrations or spin–orbit coupling. The cell is a periodic bicrystal of 30 atoms, with two equivalent boundaries about 14 Å apart. r²SCAN relaxed its atoms (to 0.01 eV/Å, from a shaken start in place of the program's test for saddles) and its third vector, with the other two held at r²SCAN's bulk lattice. The boundary's energy is the bicrystal's excess over the perfect crystal, on the same k-points in the plane. The work of separation is the energy to part one boundary into two faces in the same repeat, so it has no plastic work and no larger reconstruction. The faces are as the cut leaves them, and may keep part of the boundary. r²SCAN relaxed the faces on a coarser mesh, and their energy is on the bicrystal's. The values in PBEsol and RPBE are single points on r²SCAN's structures, scaled evenly to each method's own bulk volume. The bicrystal's mesh has 200 k-points, a Gaussian smearing of 0.15 eV is extrapolated to none, and the smooth cutoff's middle is 450 eV in r²SCAN, 450 eV in PBEsol and 450 eV in RPBE. The search for lower electronic states was on for these energies.", "search": "Potentials only proposed the structures. 3,312 trials, many with annealing, varied the grains' slide and the boundary's number of atoms, in repeats of up to 5 coincidence cells. Most ran on the learned potential NEP89, and the learned potential PET-MAD ranked the best. The first two searches, which were independent, ended on the same energy. r²SCAN relaxed 3 candidates, and this is the lowest that ended soundly, or the simplest within 0.003 J/m² plus 0.7% of it. The cut is the weakest that the potential found among 12 flat and wavy ones.", "lab_check": "This sort missed its lab check, of clean boundaries in metals. The median of three of our higher-energy boundaries stood for a polycrystal. The energies were measured hot, and ours are at 0 K. Works of separation are unchecked.", "our_tests": "These are of samples from all our crystals. Of 62 boundaries searched again, about three times as long and from other seeds, 4 fell by 3 to 5% in energy and no other by over 1%. In 30, grains 1.7 times as thick changed the energy by 1.3% on average (at most 6.5%), and the excess volume by 0.03 Å (10% of its mean). Relaxing 13 again, with no symmetry and the program's own tolerances and test for saddles, left 12 within 0.5%, while one grain of the other transformed. On six, VASP's r²SCAN was within 3% of our DFT code's in the work of separation, and in the energy within 4%, or 0.003 J/m² for a twin of 0.02.", "geometry": {"relation": "The upper grain is the lower one turned by 180° about the boundary's normal.", "disorientation_deg": 60.0, "lower_grain's_directions": {"x": "[1-10]", "y": "[11-2]"}, "r²SCAN_lattice_constants_A": [3.169, 3.169, 3.169], "in_series": ["symmetric tilt about [1-10], at 109.5° (the tilt angle, which is 0° on (001))", "symmetric tilt about [11-2], at 180.0° (the tilt angle, which is 0° on (1-10))", "twist on (111), at 60.0° (the twist angle)", "the misorientation of the (111) twin, on other planes through [1-10], at 0.0° (the plane's inclination to (111))"]}, "boundary_energy_J_m2": {"r²SCAN": 2.584, "PBEsol": 2.456, "RPBE": 2.274}, "work_of_separation_J_m2": {"r²SCAN": 5.09, "PBEsol": 5.31, "RPBE": 4.44}, "agreement": "The methods agree on the sign of the boundary's energy, and span 12% of r²SCAN's value. The methods agree on the sign of the work of separation, and span 17% of r²SCAN's value.", "r²SCAN_form": {"about": "A bond joins atoms within 3.83 Å. An atom is disturbed if its nearest shells, of twelve or more atoms, lie, as a root mean square, over a tenth of the shortest bond from their places in either grain. A hole's radius is the distance from its middle to the nearest nucleus. Counts are for one boundary.", "excess_volume_A3_per_A2": 0.36, "repeat_in_coincidence_cells": 1, "repeat's_area_A2": 17.4, "the_boundary's_plane_is": "a mirror", "disturbed_atoms_per_nm2": 28.7, "net_bonds_missing_per_nm2": 23.0, "bonds_cut_in_separation_per_nm2": 46.0, "shortest_distances_A": {"bicrystal": {"W–W": 2.49}, "bulk": {"W–W": 2.74}}, "roomiest_hole's_radius_A": {"bicrystal": 2.16, "bulk": 1.77}}, "r²SCAN_sites": {"about": "The 3 most disturbed of the boundary's unlike sites, and then the bulk's.", "columns": ["element", "height_over_the_boundary_A", "in_each_repeat", "bonds", "shortest_bond_A", "mean_bond_A", "voronoi_volume_A3", "bader_charge_e"], "rows": [["W", 1.24, 2, 11, 2.49, 2.82, 16.0, -0.21], ["W", 0.0, 1, 14, 2.87, 3.05, 19.1, 0.2], ["W", 2.0, 2, 13, 2.7, 2.96, 17.4, 0.03], ["W", "bulk", null, 14, 2.74, 2.93, 15.9, 0.0]]}, "r²SCAN_other_forms": [{"repeat_in_coincidence_cells": 3, "boundary_energy_J_m2": 2.626, "excess_volume_A3_per_A2": 0.35}, {"repeat_in_coincidence_cells": 2, "boundary_energy_J_m2": 2.666, "excess_volume_A3_per_A2": 0.33}], "r²SCAN_structure": {"about": "The relaxed bicrystal, in Cartesian Å. One boundary lies at z = 14.08, and the other at about 0.", "cell": [[4.482, 0.0, 0.0], [2.241, 3.881, 0.0], [0.0, 0.0, 28.16]], "atoms": ["W 0.00 0.00 0.00", "W 4.48 2.59 1.24", "W 2.24 1.29 2.00", "W 0.00 0.00 2.90", "W 4.48 2.59 3.86", "W 2.24 1.29 4.75", "W 0.00 0.00 5.66", "W 4.48 2.59 6.59", "W 2.24 1.29 7.49", "W 0.00 0.00 8.42", "W 4.48 2.59 9.33", "W 2.24 1.29 10.22", "W 0.00 0.00 11.18", "W 4.48 2.59 12.08", "W 2.24 1.29 12.84", "W 0.00 0.00 14.08", "W 2.24 1.29 15.32", "W 4.48 2.59 16.08", "W 0.00 0.00 16.98", "W 2.24 1.29 17.94", "W 4.48 2.59 18.83", "W 0.00 0.00 19.74", "W 2.24 1.29 20.67", "W 4.48 2.59 21.57", "W 0.00 0.00 22.50", "W 2.24 1.29 23.41", "W 4.48 2.59 24.30", "W 0.00 0.00 25.26", "W 2.24 1.29 26.16", "W 4.48 2.59 26.92"]}, "run_times": ["search for the boundary's low forms, on the learned potential NEP89 (in LAMMPS) and the learned potential PET-MAD, 2 runs: 488 to 541 s each on 16 vCPUs (AMD EPYC).", "r²SCAN relaxation of the bulk, in our DFT code (1 atoms): 18 s on 16 vCPUs (AMD EPYC).", "r²SCAN relaxation of one form of the boundary, with single points of it and of the perfect crystal, in our DFT code (30 atoms): 95 s on 8 vCPUs (AMD EPYC).", "r²SCAN relaxation of one form of the boundary, with single points of it and of the perfect crystal, in our DFT code, 2 runs (56 to 84 atoms): 122 to 198 s each on 16 vCPUs (AMD EPYC).", "search for the boundary's lowest vacancy and self-interstitial, on the search's potentials (120 atoms): 53 s on 16 vCPUs (AMD EPYC).", "r²SCAN relaxation of the boundary's supercell, in our DFT code, 2 runs (120 atoms): 26 to 172 s each on 16 vCPUs (AMD EPYC).", "search for the weakest cut, on the learned potential PET-MAD (30 atoms): 21 s on 16 vCPUs (AMD EPYC).", "r²SCAN relaxation and single point of the cleaved cell, in our DFT code (30 atoms): 163 s on 16 vCPUs (AMD EPYC).", "r²SCAN single points of the bicrystal and the perfect crystal, in our DFT code, 3 runs (30 to 84 atoms): 159 to 855 s each on 16 vCPUs (AMD EPYC).", "PBEsol relaxation of the bulk, in our DFT code (1 atoms): 13 s on 16 vCPUs (AMD EPYC).", "PBEsol single points of the bicrystal and the perfect crystal, in our DFT code (30 atoms): 104 s on 8 vCPUs (AMD EPYC).", "PBEsol single point of the cleaved cell, in our DFT code (30 atoms): 62 s on 16 vCPUs (AMD EPYC).", "RPBE relaxation of the bulk, in our DFT code (1 atoms): 14 s on 16 vCPUs (AMD EPYC).", "RPBE single points of the bicrystal and the perfect crystal, in our DFT code (30 atoms): 77 s on 8 vCPUs (AMD EPYC).", "RPBE single point of the cleaved cell, in our DFT code (30 atoms): 65 s on 16 vCPUs (AMD EPYC)."]}